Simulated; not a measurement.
{"formula": "Ta2V4W5", "space_group": "P-1", "property": "relaxed structure and formation energy", "method": {"name": "r²SCAN", "program": "dft", "known_error": "On alloys and other crystals with few anions or none in our tests, it missed measured formation enthalpies by 0.05 eV per atom and volumes by 1.5% on average. Its competing phases and elements may have used any of our builds. Put on one zero, their energies agreed within 0.13 meV per atom in nine of ten, but about one magnetic run in fifty ended in another state."}, "notes": ["A learned potential took the relaxation's first steps, and DFT finished it. No distortion of lower symmetry was looked for, except any that an order of spins or orbitals brings, so the crystal may be unstable against one.", "The values with spin–orbit coupling rest on a further run, with no atom moved. All the others leave it out.", "The hull is built from a list of measured and predicted phases of these elements, in the same method. Most of those were relaxed by a learned potential and then loosely by DFT, which in a few left the potential's cell as it was.", "In our tests the cohesive energies of 22 transition metals missed by 0.4 eV per atom on average, and a compound carries its elements' errors in proportion.", "The states at the Fermi level are averaged over about 0.1 eV.", "A label such as V1 counts that element's sites, in the structure's order.", "The formation energy is relative to bcc Ta, bcc V and bcc W.", "Our list of phases has no other structure of this formula, so none was compared."], "structure": {"cell": {"a": 2.756, "b": 6.699, "c": 9.275, "alpha": 91.81, "beta": 95.61, "gamma": 97.9}, "sites": [["Ta", "2i", 0.0916, 0.806, 0.4547], ["V", "2i", 0.1856, 0.6349, 0.9112], ["V", "2i", 0.284, 0.4521, 0.3539], ["W", "1a", 0, 0, 0], ["W", "2i", 0.3711, 0.2826, 0.8237], ["W", "2i", 0.4559, 0.0961, 0.2673]], "relaxed_in": "r²SCAN", "before_relaxation": {"source": "a calculated one from the Alexandria database", "space_group": "P-1", "cell": {"a": 2.775, "b": 6.756, "c": 9.295, "alpha": 91.96, "beta": 95.68, "gamma": 97.94}, "sites": [["Ta", "2i", 0.0908, 0.8069, 0.4543], ["V", "2i", 0.1845, 0.6347, 0.9108], ["V", "2i", 0.2828, 0.4525, 0.3549], ["W", "1a", 0, 0, 0], ["W", "2i", 0.3719, 0.2822, 0.824], ["W", "2i", 0.4561, 0.096, 0.2675]]}}, "values": {"formation_energy_eV_per_atom": -0.04, "energy_above_hull_meV_per_atom": 93, "cohesive_energy_eV_per_atom": 6.81, "band_gap_eV": 0.0, "states_at_fermi_level_per_eV_per_atom": 0.89, "unenhanced_sommerfeld_coefficient_mJ_per_K2_per_mol_of_atoms": 2.11, "density_g_per_cm3": 14.62, "volume_Å3_per_atom": 15.33, "magnetic_order": "none", "formation_energy_with_spin_orbit_eV_per_atom": -0.031, "band_gap_with_spin_orbit_eV": 0.0, "states_at_fermi_level_with_spin_orbit_per_eV_per_atom": 0.91, "dimensions_of_bonding": 3, "is_polar": false, "nearest_neighbours_Å": {"V–W": 2.6, "Ta–V": 2.66, "W–W": 2.68}, "neighbours": {"Ta": "4 V (2 at 2.66 to 2.70 and 2 at 3.07 to 3.09 Å), 4 Ta (2 at 2.76, 1 at 2.83 and 1 at 3.23 Å) and 6 W (3 at 2.77 to 2.80 and 3 at 3.18 to 3.23 Å)", "V1": "8 W (4 at 2.60 to 2.69 and 4 at 3.06 to 3.11 Å) and 6 V at 2.65 to 3.08 Å", "V2": "4 W (2 at 2.61, 1 at 3.09 and 1 at 3.10 Å), 4 Ta (2 at 2.66 to 2.70 and 2 at 3.07 to 3.09 Å) and 6 V at 2.67 to 3.35 Å", "W1": "10 W (6 at 2.68 to 2.76 and 4 at 3.11 to 3.13 Å) and 4 V (2 at 2.69 and 2 at 3.11 Å)", "W2": "6 V (3 at 2.60 to 2.64 and 3 at 3.06 to 3.10 Å), 6 W (4 at 2.70 to 2.77 and 2 at 3.13 to 3.20 Å) and 2 Ta at 2.77 and 3.18 Å", "W3": "4 V (2 at 2.61 to 2.64 and 2 at 3.09 to 3.10 Å), 6 W (4 at 2.68 to 2.77 and 2 at 3.11 to 3.20 Å) and 4 Ta (2 at 2.77 to 2.80 and 2 at 3.21 to 3.23 Å)"}, "lowest_mixture_of_other_formulas": [{"formula": "Ta2V3W", "space_group": "R-3m", "share_of_atoms": 0.5, "formation_energy_eV_per_atom": -0.171, "structure_is_from": "Alexandria"}, {"formula": "VW3", "space_group": "Fm-3m", "share_of_atoms": 0.455, "formation_energy_eV_per_atom": -0.092, "structure_is_from": "the Materials Project"}, {"formula": "TaW2", "space_group": "I4/mmm", "share_of_atoms": 0.045, "formation_energy_eV_per_atom": -0.119, "structure_is_from": "OQMD"}], "energy_above_that_mixture_meV_per_atom": 93}, "notes_on_the_results": {"notes": ["No lower state came from starting with parallel or opposed spins."]}, "run_times": {"relaxation_and_ground_state": ["The learned potential PET-OMat, first guess at the structure, which DFT may not use (11 atoms): 10 s on 4 vCPUs (AMD EPYC).", "r²SCAN single point (11 atoms, 72 k-points, spin-polarised): 19 s on 4 vCPUs (AMD EPYC).", "r²SCAN single point, 21 runs: from 7 s (11 atoms, 208 k-points, light settings) to 40 s (22 atoms, 120 k-points, spin-polarised, light settings) on 16 vCPUs (AMD EPYC), summing to 6.8 min.", "r²SCAN relaxation, 2 runs (11 atoms): 25 s (252 k-points, 7 steps) and 37 s (576 k-points, 5 steps) on 16 vCPUs (AMD EPYC).", "r²SCAN single point with band energies (11 atoms, 280 k-points, bands at 714 k-points): 26 s on 16 vCPUs (Intel Xeon).", "r²SCAN single point with density of states (11 atoms, 132 k-points, 1,056-point k-mesh for the density of states): 15 s on 16 vCPUs (AMD EPYC).", "r²SCAN+SOC single point with density of states (11 atoms, 132 k-points, 1,056-point k-mesh for the density of states): 83 s on 16 vCPUs (AMD EPYC).", "Together these used 2.7 vCPU-hours."]}}